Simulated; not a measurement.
{"formula": "CsTa3O6(SeO3)2", "space_group": "P-3m1", "property": "point defect", "of": {"defect": "interstitial Cs"}, "method": {"name": "HSE06 supercell at one k-point, with the atoms held where r²SCAN left them after a search in PBEsol, and corrected for its size", "program": "VASP 6.6.1, with our DFT code for the band gap and the permittivities, and pydefect 0.10.1 for the correction"}, "notes": ["Charges from +1 to −1 were calculated, in a supercell of 54 atoms whose images lie 9.6 Å apart. There, at one mean-value k-point, away from Γ, VASP relaxed seven defect structures with PBEsol, and then, with r²SCAN, the best at each charge that the defect held. A relaxation stops, often at its first step in the second functional, once it is predicted to gain under 4 meV more in the first or 8 meV in the second, and that gain is counted. One that runs out of steps may have up to 50 meV left. The size correction (after Kumagai and Oba) uses a static permittivity of 8 to 61 by axis.", "In such a compound of Ta, HSE06's gap may be too wide as well as too narrow, and the levels' depths err with it.", "The remaining notes are on the crystal's structure and ground state.", "In a wide-gap oxide of Ti, V, Nb, Ta, Mo or W, the gap in r²SCAN is typically 0 to 15% below the measured edge of absorption, by our tests."], "caution": "Some of these results are doubtful; see the notes after them.", "values": {"host_band_gap_eV": 4.14, "stable_charges": [1], "further_charges_may_be_stable": true, "transition_levels": []}, "structure": {"cell": {"a": 5.549, "c": 10.662}, "sites": [["Cs", "1a", 0, 0, 0], ["Ta", "1b", 0, 0, 0.5], ["Ta", "2d", "1/3", "2/3", 0.3016], ["Se", "2d", "1/3", "2/3", 0.7501], ["O", "6i", 0.1658, 0.8342, 0.3918], ["O", "6i", 0.4925, 0.5075, 0.8233]], "relaxed_in": "r²SCAN", "starting_structure": "a measured one from the Crystallography Open Database"}, "ground_state": {"method": "r²SCAN", "program": "our DFT code", "energy_above_hull_meV_per_atom": 0, "magnetic_order": "none"}, "notes_on_the_results": {"notes": ["VASP then ran HSE06 on three of the defect's structures and on the perfect cell, with the atoms held. Those are the states that were stable in r²SCAN or might become so, and the hybrid hasn't tested any other charge. The valence-band top is the perfect cell's highest level, moved by r²SCAN's step from its k-point to the true top, and the gap of 4.1 eV is HSE06's by our DFT code. These values leave out spin–orbit coupling, which narrows the ground state's gap by 0.08 eV.", "The study in r²SCAN has these doubts. A charge more negative than 0 would be unusual for this defect, and isn't counted. Whether a charge more negative than +1 is stable isn't known, since that turns on an energy that this method can't give. The hybrid ran only on its structures, so a level beside a charge of −1 isn't settled here either.", "As the Fermi level rises through the gap, the defect's charge seems to go from +1 to −1. (+1/−1) isn't settled, and came out 3.39 eV above the valence-band top and 0.75 eV below the conduction-band bottom. It takes more than one electron at once (negative U), and there the charge 0 lies 0.57 eV higher.", "Counting from the valence-band top, the study from r²SCAN's energies, in the same gap, has (+1/−1) at 3.27 eV. Not all of that study's levels are settled.", "At a charge of +1, it has 9 O at 2.88 to 3.05 Å, 1 Cs at 3.14 Å and 3 Se at 3.49 Å, and one Cs atom has moved 1.6 Å away from it. At a charge of −1, it has 12 O at 2.83 to 3.01 Å, 3 Ta at 3.24 to 3.30 Å and 1 Se at 3.44 Å, and one Se atom has moved 2.2 Å away from it.", "At a charge of −1, HSE06 leaves a force of 0.8 eV/Å, net of any in the perfect cell, on an atom, so that state might gain up to some tenths of an eV by relaxing.", "At a charge of −1 the defect has more electrons than its kind usually holds. The extra electrons may be trapped on the host's atoms beside it, and no run shows whether they would be lower if trapped far away.", "Only its likeliest places were calculated, so a lower one may have been missed. At a charge of −1 it has pushed one Se so far that it may have taken that atom's site, and left that atom as the interstitial. The two may then cost less apart. Only the nearest neighbours are listed, so longer bonds may be left out."], "on_the_method": {"known_error": "This sort of defect wasn't checked systematically, but donors' levels deeper than 0.1 eV were 0.3 eV from measured ones on average, and anion vacancies' 0.5 eV."}}, "run_times": {"this_property": ["Our DFT code, r²SCAN single point (18 atoms, 48 k-points): 10 s on 4 vCPUs (Intel Xeon).", "Our DFT code, HSE06 single point with band energies (18 atoms, 36 k-points, bands at 1 k-point): 47 s on 16 vCPUs (AMD EPYC).", "Our DFT code, r²SCAN single point with band energies (18 atoms, 81 k-points, bands at 4 k-points): 12 s on 4 vCPUs (Intel Xeon).", "Our DFT code, r²SCAN DFPT Γ-point phonons, permittivity and Born charges with their ground state (18 atoms, 48 k-points, further k-points of its own for the field's response): 40 s on 16 vCPUs (AMD EPYC).", "pydefect, finite-size charge corrections, 11 runs: 2 to 4 s each on 4 vCPUs (AMD EPYC), summing to 33 s.", "Its runs, timed or not, include those on the perfect crystal, and the semilocal search for the defect's structures."]}}